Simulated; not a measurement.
{"formula": "Te3Cl2", "space_group": "P2_1/c", "property": "spin–orbit splittings at the band edges", "method": {"name": "r²SCAN with spin–orbit coupling", "program": "dft", "known_error": "In our tests on 11 semiconductors with no atom heavier than tellurium, r²SCAN's split-off energies were typically 5% under the measured ones (in Carrier and Wei, arXiv:cond-mat/0403409), while its gaps are usually too narrow, and its spin splittings have had only one test against measurement (Sakano et al., arXiv:1205.3005)."}, "notes": ["The bands, and so the gap, were made self-consistent with spin–orbit coupling, with no atom moved.", "The crystal has an inversion, which with time reversal keeps every level twofold, so no band's spins are split.", "Coordinates of k are in the reciprocal axes of the conventional cell.", "The remaining notes are on the crystal's structure and ground state.", "The gap in r²SCAN+rVV10 is typically 20 to 30% too narrow, by our tests."], "values": {"r²SCAN_gap_without_the_coupling_eV": 1.52, "r²SCAN_gap_with_the_coupling_eV": 1.45, "valence_top_at": "near k = (0.5, 0.33, 0)", "conduction_bottom_at": "near k = (0, 0.38, 0)", "valence_spin_splitting_meV": 0, "valence_spin_splitting_coefficient_α_eV_Å": 0, "conduction_spin_splitting_meV": 0, "conduction_spin_splitting_coefficient_α_eV_Å": 0}, "measured": ["Measured: band gap 1.52 eV.", "Measured: optical gap 1.3 eV (powder, diffuse reflectance)."], "structure": {"cell": {"a": 7.111, "b": 8.686, "c": 11.315, "beta": 117.98}, "sites": [["Te", "4e", 0.0096, 0.2462, 0.415], ["Te", "4e", 0.3005, 0.6595, 0.3547], ["Te", "4e", 0.3063, 0.1469, 0.8295], ["Cl", "4e", 0.2188, 0.5128, 0.6683], ["Cl", "4e", 0.2432, 0.0094, 0.4857]], "relaxed_in": "r²SCAN+rVV10", "starting_structure": "a measured one from the Crystallography Open Database"}, "ground_state": {"method": "r²SCAN+rVV10", "program": "dft", "energy_above_hull_meV_per_atom": 0, "magnetic_order": "none"}, "notes_on_the_results": {"notes": ["Without the coupling, neither edge is a threefold level that lies clear of the other bands, so no split-off energy is given."]}, "run_times": {"this_property": ["r²SCAN single point (20 atoms, 16 k-points): 23 s on 4 vCPUs (AMD EPYC).", "r²SCAN single point (20 atoms, 72 k-points): 14 s on 16 vCPUs (AMD EPYC).", "r²SCAN single point with band energies, 2 runs (20 atoms, 16 k-points): 30 s (bands at 69 k-points) and 33 s (bands at 61 k-points) on 16 vCPUs (AMD EPYC).", "r²SCAN+SOC single point with band energies (20 atoms, 16 k-points, with a search for the band edges over many further k-points): 59 s on 16 vCPUs (AMD EPYC).", "Together these used 38 vCPU-minutes."]}}